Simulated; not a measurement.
{"step": "SiHN(CH3)2* → N(CH3)2* + SiH*", "face": "CoSi₂(111)", "about": "Part of a network of reactions for the thermal atomic layer deposition of CoSi2 on itself. The slab was cut from the crystal at rev-vdW-DF2's lattice (a = 5.349 Å), and is 10.7 Å thick, with its lowest 50% of atoms held and Si outermost. In rev-vdW-DF2 it had the lowest surface energy of 18 endings of 9 low-index faces that aren't polar, each in its smallest cell, at chemical potentials midway between those of the film's equilibria with its two neighbouring solids. In rev-vdW-DF2's tests of this slab with Cl, CO and an adatom, a finer k-mesh than the energies' moved an energy of adsorption by up to 0.02 eV (1.6%), a wider cell (where the site was the same) by 0.01 eV (1.2%), and more held layers by 0.09 eV (7.5%), where the percentages are of those energies' mean size.", "method": "Plane-wave PAW DFT in our DFT code. rev-vdW-DF2 made the structures and vibrations, from starts that learned potentials proposed, and r²SCAN+rVV10, optB88-vdW and RPBE are single points on those structures. optB88-vdW is close kin to rev-vdW-DF2, so their agreement shows little, and RPBE has no dispersion, so it binds large fragments too weakly. A star marks what is adsorbed. Each fragment is alone in its cell on a clean face, where a film that grows is crowded and rough. Energies are electronic, with no zero-point energy unless they say so. The slab is Co36Si72, with its lowest 54 atoms held, in a cell of 1.12 nm² by 27.5 Å, with a dipole correction. Its k-mesh is 2×2 shifted for structures and 3×3 shifted for energies, which are extrapolated from a Gaussian smearing of 0.2 eV. Each energy had a search for lower electronic states. rev-vdW-DF2's also tested for a magnet, and the other methods have spin only where it found one. Wavenumbers are with the slab held still, so by the reduced mass the stretch of a bond to one of its atoms is too low, by up to about half where that atom is much the lighter. Reactants and products are each at their lowest found, and apart, from runs that aren't among those timed here. Atoms count as bonded within 1.22 times the sum of their covalent radii plus 0.1 Å, and hollows of different stacking aren't told apart.", "search": "The learned potential PET-MAD began 18 scans and 40 guesses with the bonds half made, and refined the lowest, which it also tried at 24 other places. Another learned potential climbed from 32 copies of the lowest tops. DFT tried 2 of the lowest paths, and a lower one may exist. Moves between sites and conformers are taken to be faster than the step. One calculator jumped between all these structures, which is the likely cause of any warning on its trajectory's energy.", "known_errors": ["Against 15 barriers of small molecules on Ru, Rh, Ir and NiAl, derived from measurements (three are those of functionals that match molecular beams, one of them RPBE), the mean absolute error was 0.41 eV (46% of the mean size) in rev-vdW-DF2, 0.50 (55%) in r²SCAN+rVV10, 0.35 (39%) in optB88-vdW and 0.16 (18%) in RPBE. On average rev-vdW-DF2 put the 7 from the gas 0.56 eV (77%) too low, the 5 splittings on the surface 0.29 eV (31%) too low and the 3 recombinations 0.28 eV (22%) too high. In rev-vdW-DF2, 29 differences between them of over 0.2 eV (0.87 on average) were 58% off, and 86% had the right sign. So rev-vdW-DF2 missed our pass mark (0.2 eV and 25%, with differences under 50% off and 85% right in sign). RPBE met it. Trends between faces are barely tested. No measured case had a halogen, a precursor or a large ligand, or was on Mo or a silicide.", "A random 162 steps were searched again on PET-MAD alone, about three times as hard and from another seed. In rev-vdW-DF2 its top was over 0.1 eV lower (about 14% of a typical barrier) in 24, and that much higher in 11. Only 10 of the lower ones were converged saddles that lead to the products, and those were at most 0.5 eV lower.", "As a test of the program alone, VASP made r²SCAN+rVV10 single points on the same structures for 1099 steps of smaller fragments without spin. Its barriers differed from our DFT code's by a mean 0.004 eV (0.6% of their mean size), and by at most 0.03."], "outcome": "The top is a saddle that was converged on DFT's forces, with a negative curvature along its mode. DFT relaxations from its two sides gave the structures before and after it. Those could stop at 0.05 eV/Å, so either may be a shelf and no true minimum.", "top_above_the_reactants_eV": {"rev-vdW-DF2": 0.45, "r²SCAN+rVV10": 0.44, "optB88-vdW": 0.53, "RPBE": 0.24, "range": "0.29 eV, 70% of their mean size (0.09 eV without RPBE)"}, "reaction_energy_eV": {"rev-vdW-DF2": 0.0, "r²SCAN+rVV10": -0.26, "optB88-vdW": 0.15, "RPBE": -0.1, "range": "0.41 eV, 322% of their mean size (0.41 eV without RPBE)", "signs": "differ"}, "rates": {"about": "By transition-state theory, at kT/h over the highest in free energy of the top and the two sides, with no tunnelling, diffusion or count of equivalent paths. Where two fragments meet, a constant is per site, and is to be multiplied by both coverages. The adsorbate's atoms vibrate harmonically on a rigid slab, with imaginary modes and those under 50 cm⁻¹ raised to that, which understates the entropy of what is loosely bound.", "°C": [200, 300, 400], "forward": {"rev-vdW-DF2_zero_point_change_to_the_top_eV": -0.04, "rev-vdW-DF2_prefactor_over_the_top_at_300_°C_per_s": "8.5e+12", "log10_rate_constant_per_s": {"rev-vdW-DF2": [8.5, 9.3, 9.9], "r²SCAN+rVV10": [8.6, 9.4, 10.0], "optB88-vdW": [7.6, 8.6, 9.3], "RPBE": [10.8, 11.2, 11.5], "range": [3.2, 2.6, 2.2], "range_without_RPBE": [1.0, 0.8, 0.7]}}, "backward": {"rev-vdW-DF2_zero_point_change_to_the_top_eV": -0.04, "rev-vdW-DF2_prefactor_over_the_top_at_300_°C_per_s": "2.1e+13", "log10_rate_constant_per_s": {"rev-vdW-DF2": [9.0, 9.8, 10.3], "r²SCAN+rVV10": [6.3, 7.6, 8.5], "optB88-vdW": [9.6, 10.3, 10.8], "RPBE": [10.1, 10.7, 11.2], "range": [3.8, 3.1, 2.7], "range_without_RPBE": [3.3, 2.7, 2.3]}}}, "in_rev-vdW-DF2": {"apart": {"SiHN(CH3)2*": "N to 1 Si; Si to 1 Co and 3 Si", "N(CH3)2*": "N to 1 Co and 1 Si", "SiH*": "Si to 3 Co and 4 Si"}, "along_the_path": {"before": {"eV_against_the_top_on_the_structures_mesh": -0.09, "parting_N5–Si10_Å": 1.98, "bonded": "N to 1 Si; Si to 2 Co and 4 Si"}, "top": {"eV_against_the_top_on_the_structures_mesh": 0.0, "parting_N5–Si10_Å": 2.4, "bonded": "N to 1 Si; Si to 3 Co and 4 Si"}, "after": {"eV_against_the_top_on_the_structures_mesh": -0.11, "parting_N5–Si10_Å": 3.05, "bonded": "N to 1 Si; Si to 3 Co and 4 Si"}}, "at_the_top": {"bonds_to_the_slab_Å": {"N5–Si(s)": [1.8], "Si10–Co(s)": [2.45, 2.46, 2.84], "Si10–Si(s)": [2.46, 2.53, 2.54, 2.63]}, "own_bonds_Å": {"C1–N5": 1.46, "N5–C6": 1.46, "Si10–H11": 1.5}, "bader_charge_e": -0.32, "bader_charges_e": {"C1": 0.32, "N5": -1.4, "C6": 0.32, "Si10": 0.97}, "work_function_eV": {"clean": 5.15, "with_it": 4.42}, "d_band_centre_of_the_bonded_atoms_when_clean_eV": -1.26, "largest_move_of_a_slab_atom_Å": 0.4, "wavenumbers_cm-1": "78i 97 101 125 192 199 230 249 275 277 327 513 530 702 916 1031 1067 1119 1134 1220 1379 1403 1418 1426 1433 1446 2079 2888 2892 2948 2953 2991 2994", "structure_Å": "C1 0.00 0.00 2.80; H2 -0.90 0.30 2.24; H3 -0.06 -1.09 3.00; H4 0.01 0.53 3.76; N5 1.21 0.33 2.05; C6 2.42 0.02 2.80; H7 3.31 0.36 2.25; H8 2.38 0.53 3.78; H9 2.51 -1.07 2.97; Si10 1.21 2.50 1.00; H11 1.20 2.99 2.42; Si(s) 1.20 0.16 0.25; Si(s) 1.21 2.74 -1.62; Co(s) -0.49 1.60 -0.53; Co(s) 2.90 1.60 -0.53; Co(s) 1.21 4.82 -0.63; Si(s) 3.14 3.82 0.03; Si(s) -0.73 3.82 0.03"}}, "run_times": ["a search for a fragment's poses with the learned potential PET-MAD (119 atoms): 800 s on 16 vCPUs (AMD EPYC).", "a search for a step's saddles with the learned potential PET-MAD (119 atoms): 1,435 s on 16 vCPUs (AMD EPYC).", "rev-vdW-DF2 search for a saddle and its ends in our DFT code, with the learned potential PET-MAD choosing the steps (119 atoms): 652 s on 16 vCPUs (AMD EPYC).", "rev-vdW-DF2 relaxation of a slab in our DFT code (108 atoms): 32 s on 16 vCPUs (AMD EPYC).", "rev-vdW-DF2 single point on a slab in our DFT code, with a search for lower electronic states, 3 runs (108 to 119 atoms): 19 to 403 s each on 16 vCPUs (AMD EPYC).", "r²SCAN+rVV10 single point on a slab in our DFT code, with a search for lower electronic states, 2 runs (108 to 119 atoms): 115 to 239 s each on 16 vCPUs (AMD EPYC).", "optB88-vdW single point on a slab in our DFT code, with a search for lower electronic states, 2 runs (108 to 119 atoms): 45 to 82 s each on 16 vCPUs (AMD EPYC).", "RPBE single point on a slab in our DFT code, with a search for lower electronic states, 2 runs (108 to 119 atoms): 34 to 58 s each on 16 vCPUs (AMD EPYC).", "searches for saddles and their ends with a learned potential, and not DFT (119 atoms): 33 s on one shared H100.", "rev-vdW-DF2 force constants of an adsorbate by finite differences in our DFT code, 2 runs (119 atoms): 760 to 807 s each on 16 vCPUs (AMD EPYC)."]}